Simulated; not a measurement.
{"formula": "SrPb2US6", "space_group": "R3", "property": "effective masses", "method": {"name": "r²SCAN+rVV10 without spin–orbit coupling or phonons, as the bare bands' conductivity masses, averaged over each edge's carriers at 300 K", "program": "The DFT code and BoltzTraP2 26.3.1"}, "notes": ["A carrier's mass is the harmonic mean over directions.", "The distance to the next band is the least at one k-point, among the states within 0.1 eV of the edge.", "A density-of-states mass gives the effective density of states at 300 K, and can lie under the conductivity mass where a band isn't parabolic.", "Values are capped at 50 mₑ. A heavier mass is only rough, and the interpolation's noise can make it far too light.", "In reality an actinide's 5f bands are much changed by spin–orbit coupling and by correlation, which are left out, so the figures for any edge that is made of them are only a rough guide.", "Coordinates of k are in the reciprocal axes of the conventional cell.", "The remaining notes are on the crystal's structure and ground state.", "The ground state's two gaps alone don't show whether spin–orbit coupling has inverted the bands.", "Without spin–orbit coupling, the gap in r²SCAN+rVV10 of a compound of Pb, Bi or Po can be far wider than the real one, as it is in PbTe and Bi₂Te₃.", "With spin–orbit coupling a gap in r²SCAN+rVV10 is usually too narrow, unless the bands are inverted, so it needn't be nearer the real one than the gap without."], "caution": "Some of these results are doubtful; see the notes after them.", "structure": {"cell": {"a": 7.23, "c": 18.391}, "sites": [["Sr", "3a", 0, 0, 0], ["Pb", "3a", 0, 0, 0.2053], ["Pb", "3a", 0, 0, 0.7161], ["U", "3a", 0, 0, 0.5106], ["S", "9b", 0.0037, 0.7241, 0.5982], ["S", "9b", 0.0605, 0.3479, 0.1035]], "relaxed_in": "r²SCAN+rVV10", "starting_structure": "a calculated one from the Alexandria database"}, "values": {"electron_mass_mₑ": "over 50", "electron_masses_by_direction_mₑ": {"in the ab plane": "over 50", "along c": "over 50"}, "electron_density_of_states_mass_mₑ": 32, "effective_density_of_conduction_states_at_300_K_per_cm3": 4.5e+21, "conduction_bottom_at": "zone-boundary point k = (0, 0.5, 1)", "distance_to_the_next_conduction_band_eV": 0.26, "hole_mass_mₑ": 3.4, "hole_masses_by_direction_mₑ": {"in the ab plane": 2.5, "along c": 11}, "hole_density_of_states_mass_mₑ": 5.8, "effective_density_of_valence_states_at_300_K_per_cm3": 3.5e+20, "valence_top_at": "near k = (0, 0, 0.33)", "distance_to_the_next_valence_band_eV": 0.08}, "ground_state": {"method": "r²SCAN+rVV10", "program": "dft", "energy_above_hull_meV_per_atom": 87, "magnetic_order": "none"}, "notes_on_the_results": {"notes": ["Electrons, whose edge lies at the zone-boundary point k = (0, 0.5, 1): 160 mₑ in the ab plane and 110 along c, with a harmonic mean of 140. Their density-of-states mass, with all bands and valleys, is 31.6 mₑ. At the edge's own wavevector, the next band lies 0.29 eV higher. Among the states within 0.1 eV of the edge, that vertical distance falls to about 0.26 eV.", "HSE06 puts the valence top at Γ, so the holes' masses may differ from these."], "on_the_method": {"known_error": "We have no test on bands as narrow as its electrons' and holes', whose masses depend strongly on the functional, and whose real carriers often hop as small polarons."}}, "run_times": {"this_property": ["r²SCAN+rVV10 single point with band energies, 2 runs (10 atoms, 50 k-points): 15 s (bands at 2 k-points) and 31 s (bands at 40 k-points) on 4 vCPUs (Intel Xeon).", "r²SCAN+rVV10 single point with band energies, 4 runs (10 atoms, 50 k-points): from 23 s (bands at 231 k-points) to 63 s (bands at 292 k-points) on 16 vCPUs (Intel Xeon), summing to 2.2 min.", "BoltzTraP2, band interpolation and Boltzmann transport (10 atoms, 6 bands, 523 irreducible k-points): 5 s on 4 vCPUs (Intel Xeon).", "Together these used 39 vCPU-minutes."]}}